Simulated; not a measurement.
{"formula": "LaFe5Al7", "space_group": "Imm2", "property": "magnetocrystalline anisotropy and orbital moments", "method": {"name": "r²SCAN with spin–orbit coupling, in the projected form, by second variation, summed by tetrahedra, without the spins' canting", "program": "dft", "known_error": "On 20 ferromagnetic metals in our tests, given their measured structures and orders, it had the measured easy direction for 16 and the anisotropy constant within a factor of two for 10, but another order can reverse its sign. r²SCAN has no unique form for spins that can tilt. On 60 random magnets with small cells, in the DFT code but with smearing, older PAW data and coarser k-meshes, the spin–orbit part in its multicollinear form, which we trust less, differed from the projected form's by a median of 21%, and had the other sign for 6."}, "notes": ["The anisotropy field is 2K/M, the magnetic hardness is √(K/μ₀M²), and the bound on the energy product is for a coercivity as large as that field.", "The anisotropy is for 0 K, and includes the dipolar energy. We haven't tested the orbital moments against measurements.", "An element's sites are numbered as they come in the structure.", "The remaining notes are on the crystal's structure and ground state.", "r²SCAN puts the magnetic metals Cr, Fe and Co too low in energy beside many of their compounds, so one that has been made can seem unstable, most of all where that element is among its competing phases.", "r²SCAN can give a metal moments that are too large, or that the real one lacks, and can choose the wrong order."], "values": {"anisotropy_constant_MJ_per_m3": 0.2, "anisotropy_energy_meV_per_magnetic_atom": 0.05, "easy_axis": "c", "hard_axis": "b", "direction_is_clear_of_the_k_point_error": true, "anisotropy_field_T": 0.77, "magnetic_hardness_parameter": 0.76, "bound_on_the_energy_product_kJ_per_m3": 90, "spin_magnetisation_T": 0.67, "orbital_moments_μB": {"spins along c": {"La": -0.006, "Fe1": 0.063, "Fe2": 0.061, "Al1": -0.003, "Al2": -0.004, "Al3": -0.002, "Al4": 0.001, "Al5": 0.001}, "spins along a": {"La": -0.014, "Fe1": 0.06, "Fe2": 0.067, "Al1": -0.004, "Al2": -0.003, "Al3": -0.002, "Al4": -0.002, "Al5": -0.003}}}, "measured": ["Measured on LaFe5Al7 (phase not stated): saturation moment per atom 0.415 μB (iron magnetization per formula unit)."], "structure": {"cell": {"a": 5.012, "b": 8.86, "c": 8.878}, "sites": [["La", "2a", 0, 0, 0], ["Fe", "2b", 0, 0.5, 0.2647], ["Fe", "8e", 0.2485, 0.2511, 0.2555], ["Al", "2a", 0, 0, 0.3482], ["Al", "2a", 0, 0, 0.6602], ["Al", "2b", 0, 0.5, 0.7352], ["Al", "4d", 0, 0.281, 0.5014], ["Al", "4d", 0, 0.348, 0.011]], "relaxed_in": "r²SCAN", "starting_structure": "a guess, made by putting other elements into another crystal's structure, and relaxing or resizing it with learned potentials"}, "ground_state": {"method": "r²SCAN", "program": "dft", "energy_above_hull_meV_per_atom": 19, "magnetic_order": "ferromagnetic"}, "notes_on_the_results": {"notes": ["Spin–orbit coupling is added to the collinear state by second variation. In r²SCAN the spin moments within atomic spheres are La −0.08, Fe1 2.76, Fe2 2.39, Al1 −0.05, Al2 −0.05, Al3 −0.05, Al4 −0.06, Al5 −0.05 μB.", "The easiest direction is c. Spins along a cost 0.050 meV per magnetic atom more, and along b, the hardest, 0.066. The barrier between the first two is K = 0.205 MJ/m³, to within about 0.029 from the k-points and how they are summed.", "In meV per magnetic atom, the energy along a less that along c is made of +0.105 from spin–orbit coupling in second variation with smearing, −0.004 from removing the smearing and −0.051 from the dipolar fields between the atoms (without a sample's shape). Half the change in each element's spin–orbit energy is La +0.006, Fe +0.103, Al −0.004. That splits what two elements cause together equally between them, and would add up to the first part if second order were exact.", "Orbital moments are means over a site's atoms, projected on orthogonalised (Löwdin) atomic orbitals, in second variation, and positive where parallel to the atom's spin.", "The dipolar part is summed over the spin density of the run without spin–orbit coupling. It leaves out each atom's field on itself, taking an atom to be all the points that lie nearest to it. With touching spheres as the atoms, it would be −0.049 meV per magnetic atom, in place of −0.051.", "In its projected form, r²SCAN sees the spin density only along the direction that is being tested, so a tilt of the spins away from that direction has no exchange field. Symmetry lets the spins cant when they lie along some of these directions. The projected form leaves out the energy of that canting, which can exceed the whole anisotropy, and reverse its sign.", "The finest k-mesh has 2,400 points. The directions' energies are summed on it by tetrahedra, which have no smearing but converge more slowly with the k-mesh. The density, the spin and orbital moments and the elements' shares have a Gaussian smearing of 0.1 eV. The PAW data and the cutoff, of 561 eV, are the defaults of the DFT code."]}, "run_times": {"this_property": ["r²SCAN single point (13 atoms, 300 k-points, spin-polarised): 76 s on 4 vCPUs (Intel Xeon).", "NumPy and SciPy, dipolar sum over the spin density: 10 s on 4 vCPUs (Intel Xeon).", "r²SCAN single point with force-theorem magnetic anisotropy, continued from the converged state (13 atoms, 300 k-points, 2,400-point k-mesh for the non-self-consistent bands, spin-polarised): 13 min on 4 vCPUs (Intel Xeon).", "Together these used 58 vCPU-minutes."]}}